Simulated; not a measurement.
{"what": "The passage of one Sc atom through monolayer 1H-TaS₂ with two S vacancies, one in each face and as close as they can be.", "series": ["Metals through monolayer 1H-TaS₂ with two S vacancies, one in each face and as close as they can be (the metal changes)", "Sc through openings in monolayer 1H-TaS₂ (the opening changes)", "Sc through sheets with two chalcogen vacancies, one in each face and as close as they can be (the sheet changes)"], "method": "Plane-wave PAW DFT in our DFT code, with a smooth cutoff about 330 eV, Gaussian smearing of 0.1 eV, a dipole correction and a search for lower electronic states at each minimum and top. Structures, and every value that names no other method, are from rev-vdW-DF2 on a shifted 2×2 k-mesh, at its own lattice constant. The values of r²SCAN+rVV10, RPBE are single points at those structures, and not their own minima or saddles. RPBE has no dispersion. In our tests r²SCAN+rVV10 made cells of this sheet magnetic with no guest, which is probably false and makes that method's values noisy. Each value under energies includes the change that rev-vdW-DF2 gave on a shifted 4×4 k-mesh. The periodic cell is neutral, with one guest, and the sheet free-standing, with no substrate, metal film or field. Energies are static, with no zero-point or thermal terms, and with collinear spin and no spin–orbit coupling.", "search": "The learned potential PET-MAD-S 1.6 proposed the structures: it dropped the atom on up to ten spots of each face (or of one, where they're alike) and put it at 16 random places in the sheet, all within 2.5 Å of the defect's middle, and relaxed 11 ways through, of which 1 had its minima relaxed in DFT. The minima and tops given here were then relaxed in rev-vdW-DF2, with every atom free and the cell fixed, the tops by a climbing elastic band. The atom was also dropped into the widest channel in rev-vdW-DF2 itself. The path is the lowest over all those hops, which may be joined through copies by symmetry. Hops that looked far lower than the highest weren't climbed. No path was tried on which the atom stays behind in place of one of the sheet's, so a lower route may exist.", "lab_check": "The barriers are unchecked, as we found no measured one for a metal's passage through a known opening. Against related measurements, mostly on supported sheets or bulk crystals, r²SCAN+rVV10 missed two of our marks. Taking a top under the free atom's energy plus 0.3 eV as passable, it gave 4 of 5 reported outcomes (3 of them inferred with DFT's help), but not the only one that was blocked, Au at bilayer silica. For K on graphene it gave a binding 46% (0.46 eV) stronger, and a height just over 7% lower, than those on graphite, against marks of 25% and 7%. It met our marks on 6 bond lengths in graphene's holes (1.2% off on average; 4 are EXAFS fits of N-doped carbon powders) and on adatoms' sites and magnetism (5 of 6 right, but not Co's site).", "known_errors": "The search can miss a lower path or minimum. A second one, with other random starts and twice the effort, moved 5 of 58 random cases' barriers by over 0.1 eV: one down by 0.4 eV (53%), and four up by 8 to 14%. Another learned potential led DFT to a barrier over 0.1 eV lower in 2 of 27 (by 4 to 5%), and to such a deeper minimum in 1 of 28 (by 7% of its binding). Cells about twice as large moved 10 barriers by 0.05 eV on average (1.5% of their mean, but 45% of the smallest), and their binding energies by up to 7%, though the cases that depend most on the k-mesh weren't among them. In 4 cases VASP, on the same structures, differed by up to 0.02 eV in the barrier (at most 8%) and up to 0.13 eV in the binding energy (29% of that one).", "definitions": "A minimum counts if the guest has pulled none of the sheet's atoms from its place and lies within 3.3 Å of the defect's axis, or else only where no other was found. A landing is the lowest such one that an atom dropped from that side relaxed into, which can lie within the sheet, or at which the proposed paths stopped at over 2.1 Å from the middle on that side, if the way from there has the same top. A barrier is the path's top over that landing, so it leaves out the energy to get away again afterwards. The binding energy is the free atom's and the empty sheet's, less that of the deepest minimum that counts, which needn't lie on the path. A height is over the sheet's middle plane, as that lies about the atom. The solid metal is hcp Sc.", "empty_sheet": {"cell": "Ta16S30", "unstrained_lattice_constant_A": 3.325, "faces_are_alike": true, "widest_straight_channel_radius_to_the_nuclei_A": 1.89, "cell_moment_muB": {"rev-vdW-DF2": 0.0, "r²SCAN+rVV10": 0.42, "RPBE": 0.0}, "work_function_of_the_upper_face_eV": 5.96, "about": "This is the lowest form that was found from starts near the plain cut. One whose atoms have hopped to other sites could be lower.", "largest_move_as_the_opening_relaxed_A": 0.08}, "free_atom_moment_muB": {"rev-vdW-DF2": 1.0, "r²SCAN+rVV10": 1.0, "RPBE": 1.0}, "energies": {"barrier_from_above_eV": {"rev-vdW-DF2": 2.81, "r²SCAN+rVV10": 2.87, "RPBE": 2.69}, "binding_energy_eV": {"rev-vdW-DF2": 5.96, "r²SCAN+rVV10": 6.06, "RPBE": 5.3}, "top_over_the_free_atom_eV": {"rev-vdW-DF2": -3.15, "r²SCAN+rVV10": -3.2, "RPBE": -2.61}, "deepest_minimum_over_the_solid_metal_eV": {"rev-vdW-DF2": -1.84}, "top_over_the_solid_metal_eV": {"rev-vdW-DF2": 0.97}, "deepest_minimum_over_an_adatom_on_the_perfect_sheet_eV": {"rev-vdW-DF2": 0.45, "r²SCAN+rVV10": 0.2, "RPBE": 0.37}, "top_over_an_adatom_on_the_perfect_sheet_eV": {"rev-vdW-DF2": 3.26, "r²SCAN+rVV10": 3.07, "RPBE": 3.06}}, "agreement": {"barrier_from_above": "The 3 functionals span 0.18 eV (6% of rev-vdW-DF2's value), and agree on the sign.", "binding_energy": "The 3 functionals span 0.76 eV (13% of rev-vdW-DF2's value), and agree on the sign.", "top_over_the_free_atom": "The 3 functionals span 0.59 eV (19% of rev-vdW-DF2's value), and agree on the sign."}, "rates": {"about": "log₁₀ of the passages a second of an atom at the upper landing, by Arrhenius's law with an assumed, and not calculated, attempt frequency of 10¹³ per second. It leaves out getting away on the far side, and the atom's leaving by easier ways.", "at_100_C": {"rev-vdW-DF2": -25.0, "r²SCAN+rVV10": -25.8, "RPBE": -23.3, "spread_in_decades": 2.4}, "at_400_C": {"rev-vdW-DF2": -8.0, "r²SCAN+rVV10": -8.5, "RPBE": -7.1, "spread_in_decades": 1.3}}, "landing_from_above": {"height_A": 2.33, "nearest_neighbours_A": {"S": [2.41, 2.41], "Ta": [2.89, 2.89, 3.4]}, "guest_hirshfeld_moment_muB": 0.02, "guest_bader_charge_e": 1.37, "largest_move_of_a_sheet_atom_A": 0.17, "cell_moment_muB": {"rev-vdW-DF2": 0.61, "r²SCAN+rVV10": 1.19, "RPBE": 0.96}, "work_function_of_the_upper_face_eV": 5.16}, "top_of_the_path": {"height_A": -1.89, "nearest_neighbours_A": {"S": [2.49, 2.59, 2.63], "Ta": [3.12, 3.15, 3.48]}, "guest_hirshfeld_moment_muB": 0.0, "guest_bader_charge_e": 1.45, "sheet_bonds_opened": ["S–Ta from 2.52 to 4.76 Å", "S–Ta from 2.43 to 3.64 Å"], "sheet_bonds_made": ["S–Ta from 4.17 to 2.41 Å"], "largest_move_of_a_sheet_atom_A": 2.1, "cell_moment_muB": {"rev-vdW-DF2": 0.0, "r²SCAN+rVV10": 0.01, "RPBE": 0.0}, "work_function_of_the_upper_face_eV": 5.73, "energy_of_bending_the_sheet_alone_eV": 3.03}, "path": {"about": "From above to below, in rev-vdW-DF2, without the finer mesh. Energies count from the landing from above, and the images' include the smearing's entropy.", "steps": [{"minimum_eV": 0.0, "height_A": 2.33, "nearest_neighbours_A": {"S": [2.41, 2.41], "Ta": [2.89, 2.89, 3.4]}}, {"hop": "climbed", "top_eV": 2.12, "images_height_A": [2.33, 2.36, 2.31, 2.07, 1.91, 1.67, 1.12], "images_eV": [0.0, 0.39, 0.14, 0.68, 1.69, 2.13, 1.62], "images_cell_moment_muB": [0.6, 0.4, 0.4, 0.0, 0.0, 0.0, 0.0], "its_dips_relaxed": [{"minimum_eV": 0.02, "height_A": 2.33, "nearest_neighbours_A": {"S": [2.41, 2.41], "Ta": [2.89, 2.9, 3.4]}}]}, {"minimum_eV": 1.61, "height_A": 1.12, "nearest_neighbours_A": {"S": [2.4, 2.45, 2.62], "Ta": [3.14, 3.15, 3.2, 3.43]}}, {"hop": "climbed", "top_eV": 2.82, "images_height_A": [1.12, 0.8, -0.41, -1.89, -2.07, -2.33, -2.14, -2.24, -2.33], "images_eV": [1.62, 1.37, 2.27, 2.83, 1.81, 0.16, 1.27, 0.94, 0.0], "images_cell_moment_muB": [0.0, 0.0, 0.0, 0.0, 0.0, 0.7, 0.0, 0.0, 0.6], "its_dips_relaxed": [{"minimum_eV": 1.31, "height_A": 0.86, "nearest_neighbours_A": {"S": [2.4, 2.47, 2.65, 2.67], "Ta": [2.98, 3.1, 3.33, 3.53, 3.58]}}, {"minimum_eV": 0.0, "height_A": -2.33, "nearest_neighbours_A": {"S": [2.41, 2.41], "Ta": [2.89, 2.89, 3.4]}}]}, {"minimum_eV": 0.0, "height_A": -2.33, "nearest_neighbours_A": {"S": [2.41, 2.41], "Ta": [2.89, 2.89, 3.4]}}], "crosses_this_far_from_the_axis_A": 1.4}, "structures": {"about": "Cartesian positions in Å, from rev-vdW-DF2, of the guest and of 24 of the sheet's atoms about its way.", "cell": [[13.302, 0.0, 0.0], [-6.651, 11.52, 0.0], [0.0, 0.0, 17.0]], "empty": ["Ta -1.70 0.98 0.00", "Ta -3.27 3.82 0.00", "S -1.63 2.81 1.59", "S -1.63 2.81 -1.59", "Ta 1.66 -4.81 0.00", "Ta 0.00 -1.87 0.00", "S 1.60 -2.83 1.56", "S 1.60 -2.83 -1.56", "Ta 1.62 0.94 0.00", "S 3.25 0.03 1.56", "S 3.25 0.03 -1.56", "Ta -0.02 3.83 0.00", "S 1.65 2.81 1.55", "S 1.65 2.81 -1.55", "Ta 3.28 -1.90 0.00", "S -4.97 -2.89 1.58", "S -4.97 -2.89 -1.58", "Ta -4.94 0.92 0.00", "S -3.25 0.01 1.59", "S -3.25 0.01 -1.59", "Ta -1.70 -4.82 0.00", "Ta -3.33 -1.90 0.00", "S -1.61 -2.83 1.55", "S -1.61 -2.83 -1.55"], "landing_from_above": ["Sc -1.13 -0.65 2.33", "Ta -1.55 0.92 -0.06", "Ta -3.28 3.83 0.01", "S -1.59 2.77 1.57", "S -1.65 2.82 -1.59", "Ta 1.67 -4.77 0.01", "Ta 0.02 -1.80 -0.06", "S 1.60 -2.76 1.56", "S 1.62 -2.84 -1.58", "Ta 1.57 0.90 -0.06", "S 3.23 0.02 1.53", "S 3.27 0.02 -1.57", "Ta 0.00 3.79 -0.02", "S 1.63 2.79 1.53", "S 1.66 2.82 -1.57", "Ta 3.29 -1.90 -0.02", "S -4.98 -2.87 1.59", "S -4.96 -2.87 -1.54", "Ta -5.03 0.96 -0.01", "S -3.31 0.07 1.60", "S -3.27 0.01 -1.53", "Ta -1.69 -4.84 0.00", "Ta -3.30 -1.91 0.04", "S -1.60 -2.90 1.61", "S -1.62 -2.84 -1.52"], "top_of_the_path": ["Sc -0.60 -0.78 -2.08", "Ta -1.59 1.18 0.18", "Ta -3.36 3.84 0.17", "S -1.64 2.95 1.74", "S -1.69 2.96 -1.47", "Ta 1.55 -5.27 0.78", "Ta 0.69 -3.48 -1.17", "S 1.61 -2.87 0.90", "S 1.69 -1.96 -2.63", "Ta 1.53 1.16 -0.13", "S 3.09 -0.06 1.31", "S 3.29 0.34 -1.74", "Ta -0.03 3.93 0.07", "S 1.60 2.82 1.59", "S 1.59 3.01 -1.60", "Ta 3.34 -1.76 -0.50", "S -5.06 -2.82 1.58", "S -4.91 -2.85 -1.55", "Ta -4.92 0.98 0.05", "S -3.19 -0.02 1.62", "S -3.01 -0.04 -1.49", "Ta -1.82 -4.83 0.24", "Ta -3.27 -2.00 0.12", "S -1.60 -2.83 1.58", "S -1.62 -3.01 -1.63"]}, "run_times": ["relaxation with rev-vdW-DF2 in our DFT code (3 atoms): 9 s on 8 vCPUs (AMD EPYC).", "starting structures, relaxed by the learned potential PET-MAD-S 1.6 (46 atoms): 27 s on 4 vCPUs (AMD EPYC).", "rev-vdW-DF2 relaxations in our DFT code, with searches for lower electronic states, 22 runs (46 to 47 atoms): 79 to 310 s each on 16 vCPUs (AMD EPYC).", "a search for resting places and paths, by the learned potential PET-MAD-S 1.6 (47 atoms): 608 s on 8 vCPUs (Intel Xeon).", "rev-vdW-DF2 climbing elastic band in our DFT code, with a search for lower electronic states at its top, 2 runs (47 atoms): 811 to 849 s each on 16 vCPUs (AMD EPYC).", "single points in our DFT code, with searches for lower electronic states, by rev-vdW-DF2, r²SCAN+rVV10, RPBE, 4 runs (1 to 47 atoms): 42 to 1,212 s each on 16 vCPUs (AMD EPYC, Intel Xeon).", "single points in our DFT code, with searches for lower electronic states, by rev-vdW-DF2 (46 atoms): 77 s on 16 vCPUs (AMD EPYC).", "rev-vdW-DF2 relaxation of the solid metal in our DFT code (2 atoms): 21 s on 8 vCPUs (AMD EPYC)."]}